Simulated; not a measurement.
{"formula": "SrSi", "space_group": "Cmcm", "property": "vacancy", "of": {"defect": "Sr vacancy", "charge": 0}, "method": {"name": "r²SCAN supercell, relaxed in a fixed cell", "program": "our DFT code", "known_error": "In 25 pure metals the vacancy's energy was 0.3 eV from the measured one on average and up to 1.1 eV off; no alloy or metallic compound was checked, and of magnetic compounds only two oxides, whose O vacancies were 0.3 and 0.9 eV too high."}, "notes": ["It is in a supercell of 48 atoms that repeats every 11.3 Å.", "Its cell was run without spin, so no moment was looked for.", "In the compound the chemical potential of Sr is at most its element's, and wherever it is lower, the vacancy costs less by as much."], "values": {"formation_energy_with_its_atom_put_in_its_element_eV": 1.98, "the_same_with_no_atom_moved_eV": 2.26, "element_as": "fcc Sr (space group Fm-3m, ferromagnetic in r²SCAN, unlike the real metal; the moments lower that metal by about 8 meV per Sr atom)", "change_of_net_moment_muB": null}, "structure": {"cell": {"a": 4.825, "b": 11.321, "c": 4.054}, "sites": [["Sr", "4c", 0, 0.1385, 0.25], ["Si", "4c", 0, 0.4363, 0.25]], "relaxed_in": "r²SCAN", "starting_structure": "a measured one from the Crystallography Open Database"}, "ground_state": {"method": "r²SCAN", "program": "our DFT code", "energy_above_hull_meV_per_atom": 0, "magnetic_order": "none"}, "repeats": [{"of": "a vacancy", "report": ["Where the record gives no value, any figure that this repeat has for it isn't a value either.", "Vacancy of Sr, by VASP in r²SCAN, with the atoms where our DFT code left them: 1.97 eV, against fcc Sr (space group Fm-3m, ferromagnetic in r²SCAN, unlike the real metal; the moments lower that metal by about 8 meV per Sr atom). VASP was run without spin, since the first relaxation ended with no moment, so it doesn't check the moment.", "It ran on the relaxation's k-points, where it gave 1.96 eV, and takes the first calculation's correction for finer ones. Its own bands weren't checked for crowding by electrons or holes.", "The repeat keeps the first calculation's atoms and supercell, so it doesn't show whether a lower form was missed, or test the supercell's size."]}], "notes_on_the_results": {"notes": ["Relaxing moves the nearest atoms: 7 Si by 0.04 to 0.18 Å outwards; 2 Sr by 0.19 Å inwards.", "A learned potential (PET-OMat) gave DFT its first guess, and found no other low minimum by pushing the atoms around this vacancy."]}, "run_times": {"this_property": ["The learned potential PET-OMat, relaxations of a supercell with a vacancy (47 atoms, 1 defect position): 29 s on 16 vCPUs (AMD EPYC).", "Our DFT code, r²SCAN relaxation in a fixed cell, 2 runs (16 k-points, 4 steps): 23 s (48 atoms) and 28 s (47 atoms) on 16 vCPUs (AMD EPYC).", "Our DFT code, r²SCAN single point, 2 runs (4 atoms): 5 s (192 k-points) and 12 s (1,500 k-points) on 4 vCPUs (AMD EPYC).", "Our DFT code, r²SCAN single point, 2 runs (47 atoms): 18 s (16 k-points) and 71 s (5×5×5 k-mesh) on 16 vCPUs (AMD EPYC).", "Together these used 46 vCPU-minutes.", "Its runs, timed or not, include those on the perfect crystal, but not any shared ones behind its element's energy."]}}